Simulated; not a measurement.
{"formula": "NaLiHfO3", "space_group": "C2/c", "property": "refractive index and optical absorption", "method": {"name": "r²SCAN by independent particles, moved to HSE06's gap, without excitons, local fields, phonons or spin–orbit coupling", "program": "dft", "known_error": "In our tests on 54 crystals with direct gaps over 1.2 eV, it missed the refractive index measured below the gap by 3% on average, while Abbe numbers were about a quarter too high, and absorption near the edge was often only half the measured."}, "notes": ["The onsets share the error of HSE06's gap. In our tests on 19 crystals other than halides to which it gave over 6 eV, HSE06 missed the measured gap, mostly an edge of absorption, by 0.65 eV on average, and was usually too narrow.", "Coordinates of k are in the reciprocal axes of the conventional cell.", "The remaining notes are on the crystal's structure and ground state.", "The gap in r²SCAN is typically 20 to 30% too narrow, by our tests."], "structure": {"cell": {"a": 5.786, "b": 9.263, "c": 5.565, "beta": 116.14}, "sites": [["Na", "4e", 0, 0.2416, 0.25], ["Li", "4e", 0, 0.9244, 0.25], ["Hf", "4e", 0, 0.5892, 0.25], ["O", "4c", 0.25, 0.25, 0], ["O", "8f", 0.2182, 0.4368, 0.5348]], "relaxed_in": "r²SCAN", "starting_structure": "a calculated one, made by putting other elements into a structure from the Materials Project or the Crystallography Open Database and relaxing it with the learned potential PET-OMat"}, "values": {"refractive_index_at_long_wavelengths": 1.84, "electronic_permittivity": 3.38, "refractive_index_at_589_nm": 1.87, "refractive_index_at_589_nm_by_polarisation": {"nearly perpendicular to the bc plane": 1.84, "along b": 1.85, "at 9° from c": 1.9}, "birefringence_at_long_wavelengths": 0.052, "birefringence_at_589_nm": 0.056, "abbe_number": 47, "onset_of_direct_absorption_at_1_per_μm_eV": 6.56, "onset_above_band_gap_eV": 0.4, "onset_of_direct_absorption_at_10_per_μm_eV": 6.87, "direct_absorption_at_589_nm_per_μm": 0, "efficiency_of_an_ideal_solar_cell_0.5_μm_thick_by_direct_absorption_percent": 0.0}, "ground_state": {"method": "r²SCAN", "program": "dft", "energy_above_hull_meV_per_atom": 22, "magnetic_order": "none"}, "notes_on_the_results": {"notes": ["Every transition is moved up by 1.07 eV, which makes the least direct gap 6.26 eV, as in HSE06. The band gap in HSE06 is 6.16 eV, and without phonons nothing is absorbed between the two.", "The transition across r²SCAN's least direct gap, at the zone-boundary point k = (0, 1, 0), is weak: its Kane energy 2|p|²/m is 0.32 eV, as a mean over polarisations. The first transition at that point whose mean Kane energy is 1 eV or more lies 0.62 eV higher.", "Some polarisation reaches 1 per μm at 6.35 eV, and at 6.62 eV all of them do, a spread of 0.27 eV. The first polarisation lies nearly perpendicular to the bc plane and the last at 6° from c, 81° apart.", "Up to 13 eV, the mean ε₂, smoothed by 0.1 eV, has peaks of 5.5 at 8.2 eV and 4.0 at 10.9 eV."]}, "run_times": {"this_property": ["HSE06 single point with band energies (12 atoms, 36 k-points, bands at 4 k-points): 26 s on 16 vCPUs (Intel Xeon).", "r²SCAN single point with independent-particle optics (12 atoms, 5×5×5 k-mesh, 98 bands, k·p interpolation between the k-points): 56 s on 4 vCPUs (Intel Xeon).", "r²SCAN single point with independent-particle optics (12 atoms, 5×5×5 k-mesh, 1 k-point for the optics, 32 empty bands): 17 s on 4 vCPUs (Intel Xeon).", "Together these used 12 vCPU-minutes."]}}